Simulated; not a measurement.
{"formula": "CuO", "space_group": "P4_2/mmc", "property": "lattice thermal conductivity", "of": {"temperature_K": 600}, "method": {"name": "the phonons' Boltzmann equation with three-phonon, four-phonon and isotope scattering but none by spins, and wave-like tunnelling between branches, on forces from r²SCAN", "program": "The DFT code, phono3py 4.13 and FourPhonon 1.3, with our own scripts for the force constants", "known_error": "In our test of r²SCAN near 300 K on 44 crystals that are bonded in three dimensions, it lay typically 13% above single crystals' measured values and 50% above polycrystals', and one in ten was off by a factor of 2. None of those was a metal or a magnet, or held hydrogen."}, "notes": ["The conductivity is a mean over directions, for the perfect lattice as it is at 0 K, whether or not that survives to this temperature.", "The force constants were fitted to the forces in 70 randomly displaced supercells, with Born charges found by perturbation theory with PBEsol+U, on the crystal as relaxed in that, with a U of 7 eV on Cu.", "The strongest bonds set the cubic forces' share, which says little of a loosely held atom.", "The carriers' medians are weighted by the heat that each mode carries, and that of the free path needn't be the product of the other two. These medians follow whichever modes still carry the heat, so more scattering can raise them.", "Branches are counted from the lowest at each wavevector.", "The phonons' mesh has 3,971 wavevectors, and a listed mode's share of the heat is that of all its equivalent wavevectors together. The modes nearest Γ also stand for the longer waves that the mesh misses, so their shares, and those of the lowest frequencies, depend on the mesh. The four-phonon rates are sampled at random, so the lifetime and share of a mode that is scattered mostly that way can be far off.", "Tunnelling between branches is in the conductivity, and is left out of the shares of the heat and of the medians.", "The grains' walls are taken to scatter every phonon. The values by axis within one grain have the bulk crystal's tunnelling.", "The heat capacity and the diffusivity too are the vibrations' alone.", "Wavevectors q are in the reciprocal axes of the conventional cell.", "The remaining notes are on the crystal's structure and ground state.", "r²SCAN binds monovalent Cu in oxides too weakly against divalent Cu and the metal, by about 0.1 eV for each Cu atom in our test against measurement. So it makes Cu₂O unstable against CuO and Cu, though the real one is stable.", "r²SCAN can choose the wrong magnetic order, or give one to a crystal that really has none."], "caution": "Some of these results are doubtful; see the notes after them.", "values": {"conductivity_W_per_m_K": 21, "conductivity_by_axis_W_per_m_K": {"a": 25, "b": 25, "c": 15}, "isotopically_pure_conductivity_W_per_m_K": 22, "conductivity_in_100_nm_grains_W_per_m_K": 16, "conductivity_by_axis_within_one_100_nm_grain_W_per_m_K": {"a": 18, "b": 18, "c": 11}, "frequency_below_which_heat_is_carried_in_100_nm_grains_cm-1": {"50%": 104, "90%": 236}, "percent_of_heat_by_the_lowest_three_branches_in_100_nm_grains": 76, "lattice_thermal_diffusivity_mm2_per_s": 5.9, "isochoric_heat_capacity_MJ_per_m3_K": 3.61, "heat_carriers": {"median_free_path_nm": 35, "median_speed_km_per_s": 4.2, "median_lifetime_ps": 7.7, "percent_of_heat_capacity_that_carries_half_the_heat": 3.2}, "frequency_below_which_heat_is_carried_cm-1": {"50%": 89, "90%": 210}, "percent_of_heat_by_frequency_cm-1": {"0 to 50": 18, "50 to 100": 40, "100 to 150": 21, "150 to 200": 11, "200 to 250": 4, "250 to 300": 2, "over 300": 5}, "percent_of_heat_by_branch": {"1": 39, "2": 25, "3": 17, "4": 6, "5": 7, "6": 2, "7 to 12": 5}, "modes_that_carry_the_most_heat": [{"branch": 3, "at": "q = (1/19, 0, 0)", "equivalent_wavevectors": 4, "frequency_cm-1": 40, "speed_km_per_s": 6.4, "lifetime_ps": 38, "percent_of_heat": 1.4}, {"branch": 3, "at": "q = (1/19, 0, 1/11)", "equivalent_wavevectors": 8, "frequency_cm-1": 54, "speed_km_per_s": 6.8, "lifetime_ps": 17, "percent_of_heat": 1.2}, {"branch": 3, "at": "q = (1/19, 1/19, 0)", "equivalent_wavevectors": 4, "frequency_cm-1": 44, "speed_km_per_s": 5.0, "lifetime_ps": 55, "percent_of_heat": 1.1}, {"branch": 3, "at": "q = (1/19, 1/19, 1/11)", "equivalent_wavevectors": 8, "frequency_cm-1": 58, "speed_km_per_s": 6.3, "lifetime_ps": 18, "percent_of_heat": 1.0}, {"branch": 2, "at": "q = (2/19, 1/19, 1/11)", "equivalent_wavevectors": 16, "frequency_cm-1": 49, "speed_km_per_s": 4.4, "lifetime_ps": 23, "percent_of_heat": 1.0}, {"branch": 3, "at": "q = (2/19, 1/19, 1/11)", "equivalent_wavevectors": 16, "frequency_cm-1": 83, "speed_km_per_s": 5.5, "lifetime_ps": 13, "percent_of_heat": 0.9}, {"branch": 2, "at": "q = (2/19, 1/19, 0)", "equivalent_wavevectors": 8, "frequency_cm-1": 40, "speed_km_per_s": 5.7, "lifetime_ps": 21, "percent_of_heat": 0.8}, {"branch": 1, "at": "q = (2/19, 1/19, 2/11)", "equivalent_wavevectors": 16, "frequency_cm-1": 42, "speed_km_per_s": 5.2, "lifetime_ps": 14, "percent_of_heat": 0.8}], "heat_capacity_weighted_anharmonic_linewidth_percent_of_frequency": 2.1, "cubic_forces_at_classical_thermal_displacements_percent_of_harmonic": 25, "four_phonon_percent_of_heat_carrying_phonons_scattering": 21, "tunnelling_percent_of_conductivity": 2}, "structure": {"cell": {"a": 2.894, "c": 5.141}, "sites": [["Cu", "2c", 0, 0.5, 0], ["O", "2e", 0, 0, 0.25]], "relaxed_in": "r²SCAN", "starting_structure": "a calculated one from the Alexandria database"}, "ground_state": {"method": "r²SCAN", "program": "dft", "energy_above_hull_meV_per_atom": 9, "magnetic_order": "antiferromagnetic"}, "notes_on_the_results": {"notes": ["The forces are those of the antiferromagnetic state that was calculated, at 0 K. Its spins then have less symmetry than the crystal, so the fit averages the force constants over their domains, and misses the harmonic forces by 6.0%. Heat that the spins carry is left out, and so is their scattering of phonons. That scattering would lower the lattice's part, above all where the spins are disordered. In our test at 300 K, MnF₂, MnO and MnTe, and NiO and Fe₂O₃ with a U, came out at 0.7 to 1.4 times their measured conductivities, but Cr₂O₃ at 3.4 times.", "The conductivity would be 32% higher without four-phonon scattering, and 5% lower in the relaxation-time approximation.", "Our own correction for the longest sound waves, which phono3py's mesh samples poorly, gives 3% of the conductivity.", "By the fitted force constants, the lowest optical mode at Γ is 178 cm⁻¹, moving the atoms mostly perpendicular to c, with 95% of its kinetic energy on Cu; and the lowest mode of the waves that double the cell, at Z, is 38 cm⁻¹, moving the atoms mostly perpendicular to c, with 68% of its kinetic energy on Cu and 32% on O. Under 40 cm⁻¹ the fit can be off by tens of cm⁻¹, and can hide a weak instability.", "A separate calculation of its harmonic spectrum, by frozen waves, found no imaginary mode at its own wavevectors.", "The remaining notes are on the crystal's structure and ground state.", "The crystal's relaxation began in space group Cccm with 4 atoms in the primitive cell, and ended within 0.03 Å of the higher symmetry of space group P4_2/mmc.", "The crystal lies 9 meV per atom above another structure of this formula, one from the Materials Project in space group C2/c. That structure was calculated in its measured magnetic order, which our search of orders doesn't reach.", "Without a U, the gap in r²SCAN of a compound with moments on an open d shell can be several times too narrow."]}, "run_times": {"this_property": ["Drawing of randomly displaced supercells: 1 s on 4 vCPUs (AMD EPYC).", "r²SCAN single point, 74 runs (spin-polarised): from 22 s (24 atoms, 75 k-points) to 2.0 min (40 atoms, 108 k-points) on 16 vCPUs (AMD EPYC), summing to 63 min.", "PBEsol+U single point, 5 runs (8 atoms, spin-polarised): from 8 s (120 k-points) to 23 s (512 k-points) on 4 vCPUs (AMD EPYC), summing to 62 s.", "PBEsol+U search for the lowest filling of the orbitals, 2 runs (8 atoms, 32 k-points, spin-polarised, light settings): 4 to 6 s each on 4 vCPUs (AMD EPYC).", "PBEsol+U relaxation (8 atoms, 200 k-points, spin-polarised, 6 steps): 21 s on 4 vCPUs (AMD EPYC).", "PBEsol+U relaxation (8 atoms, 480 k-points, spin-polarised, 2 steps): 10 s on 16 vCPUs (AMD EPYC).", "PBEsol+U single point with band energies (8 atoms, 480 k-points, bands at 211 k-points, spin-polarised): 14 s on 16 vCPUs (AMD EPYC).", "PBEsol+U single point with band energies (8 atoms, 480 k-points, bands at 30 k-points, spin-polarised): 21 s on 4 vCPUs (AMD EPYC).", "PBEsol+U DFPT permittivity and Born charges with their ground state (8 atoms, 243 k-points, 400-point k-mesh for the field's response in a reduced basis, 864-point k-mesh for the sum of the electric susceptibility, spin-polarised): 3.6 min on 16 vCPUs (AMD EPYC).", "phono3py and FourPhonon, phonon Boltzmann transport with three-phonon scattering and randomly sampled four-phonon processes, after a fit of force constants to given forces (4 atoms, 3,971 three-phonon q-points): 3.0 min on 16 vCPUs (AMD EPYC).", "Together these used 19 vCPU-hours."]}}